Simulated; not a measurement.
{"formula": "Ba2Zn2Ga2Cr7Sn2O22", "space_group": "P-3m1", "property": "magnetic moments under pressure", "method": {"name": "r²SCAN+U (U = 1 eV on Cr), from cells of slightly less and more volume with the shape and atoms relaxed, at 0 K", "program": "dft", "known_error": "In our tests of r²SCAN on three strongly magnetic metals, the net moment's fall with pressure was within 12% of the measured one in two of them, but three times too small in YFe₂, and in 29 crystals whose d ln m/d ln V was 1 or more, another meta-GGA found no magnetic order in half, and typically differed by a factor of two in the rest."}, "notes": ["The values leave out spin–orbit coupling.", "The remaining notes are on the crystal's structure and ground state.", "r²SCAN+U can choose the wrong magnetic order, or give one to a crystal that really has none."], "caution": "The crystal's structure or ground state is in some doubt; see the notes after the results.", "structure": {"cell": {"a": 5.881, "c": 14.23}, "sites": [["Ba", "2d", "1/3", "2/3", 0.4246], ["Zn", "2d", "1/3", "2/3", 0.9552], ["Ga", "2c", 0, 0, 0.3728], ["Cr", "1a", 0, 0, 0], ["Cr", "6i", 0.1685, 0.8315, 0.1688], ["Sn", "2d", "1/3", "2/3", 0.6825], ["O", "2c", 0, 0, 0.2396], ["O", "2d", "1/3", "2/3", 0.0952], ["O", "6i", 0.1509, 0.8491, 0.9121], ["O", "6i", 0.1733, 0.8267, 0.5931], ["O", "6i", 0.493, 0.507, 0.2409]], "relaxed_in": "r²SCAN+U (U = 1 eV on Cr)", "starting_structure": "a calculated one from the Materials Project"}, "values": {"log_moment_slope_with_log_volume": 0.16, "hydrostatic_bulk_modulus_GPa": 146}, "ground_state": {"method": "r²SCAN+U", "program": "dft", "energy_above_hull_meV_per_atom": 0, "magnetic_order": "ferrimagnetic", "kind_of_order_is_decided_in_this_method": false}, "notes_on_the_results": {"notes": ["With 2% less and more volume (steps of 0.02 in ln V), and the shape and atoms relaxed, in the same magnetic order, the pressure changes by +3.10 and −2.74 GPa, which is a bulk modulus of 146 GPa. Each 1% of volume changes a by 0.23% and c by 0.54%.", "The integral of the spin density's size, which is 0.56 μB per atom, changes by −0.31% when squeezed and by +0.32% when stretched, so d ln m/d ln V is 0.16. The net moment doesn't change.", "The remaining notes are on the crystal's structure and ground state.", "The magnetic order is undecided, since the lowest states are too close to rank with confidence.", "The ground state's Fermi level lies less than 0.1 eV below a gap of about 2.3 eV, with 1 hole between them for every 37 atoms. A functional without exact exchange, or a high symmetry, can spread out a carrier that the real crystal traps.", "The crystal comes out as a metal with its U, which suits insulators: a U favours moments, and an order of charges or orbitals that would open a gap can be missed."]}, "run_times": {"this_property": ["r²SCAN+U relaxation in a fixed cell, 5 runs (37 atoms, 243 k-points, spin-polarised): from 5.9 min (3 steps) to 12 min (7 steps) on 16 vCPUs, summing to 44 min."]}}